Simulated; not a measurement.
{"formula": "Hf0.375Zr0.625SiO4", "space_group": "I4_1/amd", "property": "random alloy", "of": {"alloy": "Hf1-xZrxSiO4", "x": 0.625}, "method": {"name": "r²SCAN on a special quasirandom cell of 96 atoms, at 0 K and without the entropy of mixing; the gap is HSE06's without spin–orbit coupling, self-consistent on one k-point, plus what a dense mesh adds in the end members, and with degenerate band edges averaged", "program": "The DFT code, and icet 4.0 for the arrangement", "known_error": "In our tests on 19 crystals other than halides to which it gave over 6 eV, HSE06 missed the measured gap, mostly an edge of absorption, by 0.65 eV on average, and was usually too narrow; in 15 alloys, mostly of tetrahedral semiconductors, its bowing was 0.2 eV off on average."}, "notes": ["A point with no name holds a band edge of an end member, and in the alloy may lie on a valley's slope.", "In our tests two codes' mixing energies differed by up to 1.3 meV per atom, which here would be 0.03 eV in the interaction parameter.", "The distances are means over each shared site's 8 nearest atoms.", "The formation energy is relative to hcp Hf, ω-Zr (lower in r²SCAN than its usual form), diamond Si and O₂ molecules.", "Our list of phases has no other structure of this formula, so none was compared.", "Coordinates of k are in the reciprocal axes of the conventional cell."], "structure": {"origin_choice": 2, "cell": {"a": 6.608, "c": 5.982}, "sites": [[{"Hf": 0.375, "Zr": 0.625}, "4a", 0, 0.75, 0.125], ["Si", "4b", 0, 0.25, 0.375], ["O", "16h", 0, 0.0657, 0.1955]], "relaxed_in": "r²SCAN", "starting_structure": "one between the relaxed HfSiO4 and ZrSiO4, both begun in the structure of HfSiO4, which is a measured one from the Crystallography Open Database"}, "values": {"band_gap_eV": 6.59, "band_gap_with_spin_orbit_eV": 6.59, "gap_type": "indirect", "valence_top_at": "Γ", "conduction_bottom_at": "near k = (0.3, 0.3, 0.37)", "least_direct_gap_eV": 6.85, "gaps_to_the_conduction_edge_at_other_points_eV": {"near k = (0.53, 0.43, 0.47)": 6.6, "zone-boundary point k = (0.5, 0.5, 0)": 6.6, "near k = (0, 0, 0.16)": 6.91}, "bowing_at_this_x_eV": 0.98, "end_members_gaps_in_this_structure_eV": {"HfSiO4": 7.24, "ZrSiO4": 6.45}, "mixing_energy_meV_per_atom": 0.2, "interaction_parameter_eV_per_shared_site": 0.005, "formation_energy_eV_per_atom": -3.433, "density_g_per_cm3": 5.49, "volume_Å3_per_atom": 10.88, "volume_above_vegards_law_percent": 0.0, "mean_nearest_neighbour_distances_Å": {"Hf–O": 2.19, "Zr–O": 2.2}}, "ground_state": {"method": "r²SCAN", "program": "dft", "energy_above_hull_meV_per_atom": 0}, "notes_on_the_results": {"notes": ["The bowing is of the gap from Γ to near k = (0.3, 0.3, 0.37), which is 7.35 eV in HfSiO4 and 6.50 in ZrSiO4.", "The structure is the supercell's average, in HfSiO4's symmetry, and the atoms lie up to 0.01 Å from its sites. A learned potential took the relaxation's first steps, and DFT finished it."]}, "run_times": {"this_property": ["r²SCAN single point, 7 runs (12 atoms): from 2 s (45 k-points) to 11 s (4×4×4 k-mesh, spin-polarised) on 4 vCPUs (AMD EPYC), summing to 39 s.", "r²SCAN relaxation, 2 runs (12 atoms, 4×4×4 k-mesh): 7 s (4 steps) and 11 s (5 steps) on 4 vCPUs (AMD EPYC).", "r²SCAN relaxation (96 atoms, 2×2×2 k-mesh, 4 steps): 1.9 min on 16 vCPUs (AMD EPYC).", "r²SCAN single point with band energies, 9 runs (12 atoms): from 2 s (2×2×2 k-mesh, bands at 5 k-points) to 12 s (4×4×4 k-mesh, bands at 60 k-points) on 4 vCPUs, summing to 47 s.", "r²SCAN single point with band energies (96 atoms, 1 k-point, bands at 22 k-points): 2.0 min on 16 vCPUs (AMD EPYC).", "r²SCAN+SOC single point with band energies, 3 runs (12 atoms): from 12 s (2×2×2 k-mesh, bands at 5 k-points) to 20 s (45 k-points, bands at 11 k-points) on 4 vCPUs (AMD EPYC), summing to 48 s.", "The learned potential PET-MAD, first guess at the structure, which DFT may not use (12 atoms): 7 s on 4 vCPUs (AMD EPYC).", "The learned potential PET-MAD, relaxations of the shaken end members, with the choice of their supercell (96 atoms): 36 s on 4 vCPUs (AMD EPYC).", "HSE06 single point with band energies, 4 runs (12 atoms, bands at 5 k-points): from 14 s (2×2×2 k-mesh) to 42 s (45 k-points) on 16 vCPUs, summing to 97 s.", "icet and the learned potential PET-MAD, search for a special quasirandom structure, and its relaxation to start DFT from (96 atoms): 31 s on 4 vCPUs (AMD EPYC).", "HSE06 single point with unfolded bands (96 atoms, 1 k-point, bands at 5 k-points): 6.9 min on 16 vCPUs (AMD EPYC).", "Together these used 3.6 vCPU-hours.", "Of these, the runs added for a random alloy's supercell used 3.6 vCPU-hours.", "Its runs, timed or not, include those on its pure end members."]}}